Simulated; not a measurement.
{"formula": "Tl4Mg3SnF12", "space_group": "Im-3m", "property": "Mössbauer parameters", "of": {"nucleus": "119Sn"}, "method": {"name": "r²SCAN", "program": "dft", "known_error": "In our tests its isomer shifts missed 27 measured ones by 0.12 mm/s on average, and its splittings were typically a quarter off, and too large for tin(II)."}, "notes": ["The parameters are for atoms at rest. Velocities are for the γ ray of 23.87 keV.", "The isomer shift is against CaSnO₃ or SnO₂, from the density at the nucleus by a straight line that is fitted to the measured shifts of 27 sites. How well it ranks similar crystals hasn't been tested.", "The values leave out spin–orbit coupling.", "The remaining notes are on the crystal's structure and ground state.", "Without spin–orbit coupling, the gap in r²SCAN of a halide of Tl or Pb is typically about 10% too narrow.", "With spin–orbit coupling a gap in r²SCAN is usually too narrow, so it needn't be nearer the real one than the gap without."], "values": {"sites": {"Sn": {"isomer_shift_mm_per_s": 4.53, "quadrupole_splitting_mm_per_s": 0}}}, "structure": {"cell": {"a": 8.453}, "sites": [["Tl", "8c", 0.25, 0.25, 0.25], ["Mg", "6b", 0, 0.5, 0.5], ["Sn", "2a", 0, 0, 0], ["F", "12d", 0.25, 0, 0.5], ["F", "12e", 0.2739, 0, 0]], "relaxed_in": "r²SCAN", "starting_structure": "a calculated one from the Alexandria database"}, "ground_state": {"method": "r²SCAN", "program": "dft", "energy_above_hull_meV_per_atom": 55, "magnetic_order": "none"}, "notes_on_the_results": {"notes": ["By Löwdin's projections, Sn's valence shell holds 1.76 s and 1.01 p electrons. These counts move charge from anions to cations, so they compare only between sites with like neighbours, and to about 0.03 electron. In a few test crystals an s electron was worth about +3.6 mm/s of shift, and a p electron −0.4."]}, "run_times": {"this_property": ["r²SCAN single point with electric field gradients (20 atoms, 5×5×5 k-mesh): 8 s on 4 vCPUs (Intel Xeon).", "r²SCAN single point (20 atoms, 5×5×5 k-mesh): 10 s on 4 vCPUs (Intel Xeon).", "Together these used 72 vCPU-seconds."]}}